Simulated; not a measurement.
{"formula": "SnSbP", "space_group": "Cm", "property": "Mössbauer parameters", "of": {"nucleus": "119Sn"}, "method": {"name": "r²SCAN+rVV10", "program": "dft", "known_error": "In our tests its isomer shifts missed 27 measured ones by 0.12 mm/s on average, and its splittings were typically a quarter off, and too large for tin(II)."}, "notes": ["The parameters are for atoms at rest. Velocities are for the γ ray of 23.87 keV. The splitting has the sign of eQVzz, for the excited level's tabulated quadrupole moment Q of −132 mb (Stone, IAEA, INDC(NDS)-0833, 2021). A site's number counts its element's sites in the structure's order.", "The isomer shift is against CaSnO₃ or SnO₂, from the density at the nucleus by a straight line that is fitted to the measured shifts of 27 sites. How well it ranks similar crystals hasn't been tested.", "Spin–orbit coupling is left out, which can move the gradients at and beside Sn and Sb. In our tests it moved some heavy elements' by next to nothing, and Bi's in Bi₂Se₃ by over half."], "values": {"sites": {"Sn1": {"isomer_shift_mm_per_s": 2.49, "quadrupole_splitting_mm_per_s": 0.53, "Vzz_1e21_V_per_m2": -5.9, "asymmetry": 0.74, "Vzz_axis": "at 75° to its shortest bond (to P)"}, "Sn2": {"isomer_shift_mm_per_s": 2.78, "quadrupole_splitting_mm_per_s": 0.76, "Vzz_1e21_V_per_m2": -8.98, "asymmetry": 0.33, "Vzz_axis": "towards a neighbouring Sb"}}, "mean_isomer_shift_mm_per_s": 2.64}, "structure": {"cell": {"a": 14.104, "b": 4.371, "c": 5.285, "beta": 99}, "sites": [["Sn", "2a", 0, 0, 0], ["Sn", "2a", 0.2, 0, 0.7303], ["Sb", "2a", 0.3949, 0, 0.5957], ["Sb", "2a", 0.6002, 0, 0.3069], ["P", "2a", 0.7357, 0, 0.0364], ["P", "2a", 0.8671, 0, 0.3044]], "relaxed_in": "r²SCAN+rVV10", "starting_structure": "a calculated one from the Alexandria database"}, "ground_state": {"method": "r²SCAN+rVV10", "program": "dft", "energy_above_hull_meV_per_atom": 98, "magnetic_order": "none"}, "notes_on_the_results": {"notes": ["By Löwdin's projections, Sn1's valence shell holds 1.60 s and 2.39 p electrons, of which the p orbital along the axis of Vzz holds 0.87 electrons, and the two across it 0.76 each on average; Sn2's valence shell holds 1.66 s and 2.23 p electrons, of which the p orbital along the axis of Vzz holds 0.82 electrons, and the two across it 0.71 each on average. These counts move charge from anions to cations, so they compare only between sites with like neighbours, and to about 0.03 electron. In our tests an imbalance of under 0.2 electron followed the gradient poorly. In a few test crystals an s electron was worth about +3.6 mm/s of shift, and a p electron −0.4."]}, "run_times": {"this_property": ["r²SCAN+rVV10 single point with electric field gradients, 2 runs (6 atoms): 18 s (1,296 k-points) and 34 s (2,880 k-points) on 16 vCPUs (AMD EPYC).", "r²SCAN+rVV10 single point (6 atoms, 576 k-points): 21 s on 16 vCPUs (AMD EPYC).", "Together these used 19 vCPU-minutes."]}}